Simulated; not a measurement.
{"formula": "U4Tc7Si6", "space_group": "Im-3m", "property": "orbital make-up of the electronic states", "method": {"name": "r²SCAN, with Löwdin's projections of the states", "program": "our DFT code", "known_error": "In our tests on 61 crystals, our DFT code and VASP agreed within 0.05 eV on a centre and 1 point on a share nine times in ten, but another choice of orbitals often changes a share by 10 to 60% of itself, and typically moves a centre by 0.1 eV, or by 0.3 for an early metal's d and 0.7 for a metal's p."}, "notes": ["Our DFT code projects the states on free atoms' orbitals, made orthogonal by Löwdin's method, and our own script averages over energy, so counts and shares are approximate.", "A shell's centre is the mean energy of the middle 80% of its filled states, over all its element's atoms, and its marks are the means around their 10% and 90% points. Its count includes its share of the bonds, so a formally empty shell has one too.", "Energies are from the Fermi level, and states are counted down to −12 eV, or −17 for U 6d and Si 3p. A shell may have gaps between its marks, so its centre is a mean and needn't be a level. Weight in a distant band can pull a mark far out, and the centre too.", "In reality the 5f states of U are much changed by spin–orbit coupling and by correlation, which are left out, so their figures are only a rough guide.", "Densities of states are of both spins, and are converged to about 5%, except beside narrow peaks and in dips. Those at the Fermi level are averaged over about 0.1 eV, so beside a steep edge they take in its tail.", "The rest of the states lies in shells that aren't named, such as most elements' outer s, or in no orbital, as between the atoms. Most metals' empty p shells aren't projected on, so their neighbours' counts and shares take in part of that weight.", "The d shell of U is wide enough to take in part of the neighbours' states, so its weight in the filled states and at the Fermi level can be too high.", "The remaining notes are on the crystal's structure and ground state.", "A partly filled 5f shell has several states in r²SCAN, and a calculation can end in one that is up to 0.1 eV per atom above the lowest, with another gap and another ranking of the magnetic orders. In our tests, r²SCAN's volumes for metals with moments on uranium ran from 4% too small to 7% too large.", "DFT can miss strong correlation in the 5f bands of uranium, so the real states at the Fermi level may be quite different.", "r²SCAN can give a metal moments that are too large, or that the real one lacks, and can choose the wrong order."], "caution": "The crystal's structure or ground state is in some doubt; see the notes after the results.", "structure": {"cell": {"a": 8.198}, "sites": [["U", "8c", 0.25, 0.25, 0.25], ["Tc", "2a", 0, 0, 0], ["Tc", "12d", 0.25, 0, 0.5], ["Si", "12e", 0.3123, 0, 0]], "relaxed_in": "r²SCAN", "starting_structure": "a calculated one from the Materials Project"}, "values": {"filled_shells": {"U 6d": {"electrons_per_atom": 3.2, "centre_eV": -3.29, "lower_mark_eV": -7.5, "upper_mark_eV": -0.8}, "U 5f": {"electrons_per_atom": 2.9, "centre_eV": -1.11, "lower_mark_eV": -3.0, "upper_mark_eV": -0.2}, "Tc 4d": {"electrons_per_atom": 6.1, "centre_eV": -2.35, "lower_mark_eV": -4.9, "upper_mark_eV": -0.7}, "Si 3p": {"electrons_per_atom": 2.5, "centre_eV": -3.23, "lower_mark_eV": -5.3, "upper_mark_eV": -0.9}}, "states_at_the_fermi_level_per_eV_per_atom": 0.49, "mean_states_per_eV_per_atom_in_ranges_from_the_fermi_level": {"−1.5 to 0 eV": 1.14, "−0.3 to 0 eV": 0.74, "0 to 0.3 eV": 0.47, "0 to 1.5 eV": 1.37}, "shares_at_the_fermi_level_percent": {"U 5f": 56, "Tc 4d": 17, "U 6d": 11, "Si 3p": 9, "the rest": 6}, "states_at_the_fermi_level_per_eV_per_atom_of_its_element": {"U 6d": 0.23, "U 5f": 1.15, "Tc 4d": 0.21, "Si 3p": 0.13}}, "ground_state": {"method": "r²SCAN", "program": "our DFT code", "energy_above_hull_meV_per_atom": 0, "magnetic_order": "ferromagnetic"}, "notes_on_the_results": {"notes": ["Within 1.5 eV of the Fermi level the density of states, per eV and atom and averaged over about 0.1 eV, is highest (2.38) at +1.15 eV. Within 1.5 eV of the Fermi level it is lowest (0.42) at +0.10 eV.", "The remaining notes are on the crystal's structure and ground state.", "The ground state's moments on uranium are the spins alone, without the orbital moments that spin–orbit coupling brings. The real moments on uranium, and their order, may be quite different, and in many such metals they vanish.", "Spin–orbit coupling takes the ground state's density of states at the Fermi level from 0.49 to 0.72 per eV per atom. So large a change may come from a sharp peak, and is then unreliable.", "Spin–orbit coupling takes the ground state's largest spin moment from 0.98 to 0.58 μB."]}, "run_times": {"this_property": ["Our DFT code, r²SCAN single point with density of states (17 atoms, 6×6×6 k-mesh, 12×12×12 k-mesh for the density of states, spin-polarised): 53 s on 16 vCPUs (AMD EPYC)."]}}